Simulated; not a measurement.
{"formula": "PbZrO3", "space_group": "Imma", "property": "orbital make-up of the electronic states", "method": {"name": "r²SCAN, with Löwdin's projections of the states", "program": "our DFT code", "known_error": "In our tests on 61 crystals, our DFT code and VASP agreed within 0.05 eV on a centre and 1 point on a share nine times in ten, but another choice of orbitals often changes a share by 10 to 60% of itself, and typically moves a centre by 0.1 eV, or by 0.3 for an early metal's d and 0.7 for a metal's p."}, "notes": ["Our DFT code projects the states on free atoms' orbitals, made orthogonal by Löwdin's method, and our own script averages over energy, so counts and shares are approximate.", "A shell's centre is the mean energy of the middle 80% of its filled states, over all its element's atoms, and its marks are the means around their 10% and 90% points. Its count includes its share of the bonds, so a formally empty shell has one too.", "What a shell has below the lowest energy that is counted, as in the 2s bands of N, O and F, is left out, so its count can be short.", "Energies are from the valence-band top, and states are counted down to −12 eV, or −17 for Pb 6s. A shell may have gaps between its marks, so its centre is a mean and needn't be a level. Weight in a distant band can pull a mark far out, and the centre too.", "The shares of the highest filled and the lowest empty state are means over any states that are degenerate with them. Those within 0.3 eV can differ, since a flatter band nearby can outweigh that state.", "The rest of the states lies in shells that aren't named, such as most elements' outer s, or in no orbital, as between the atoms. Most metals' empty p shells aren't projected on, so their neighbours' counts and shares take in part of that weight.", "These states are calculated without spin–orbit coupling, which would split Pb 6p.", "The remaining notes are on the crystal's structure and ground state.", "The gap in r²SCAN is typically 20 to 30% too narrow, by our tests.", "With spin–orbit coupling a gap in r²SCAN is usually too narrow, so it needn't be nearer the real one than the gap without."], "caution": "The crystal's structure or ground state is in some doubt; see the notes after the results.", "values": {"filled_shells": {"Pb 6s": {"electrons_per_atom": 1.9, "centre_eV": -5.78, "lower_mark_eV": -7.4, "upper_mark_eV": -0.7}, "Pb 6p": {"electrons_per_atom": 0.9, "centre_eV": -3.23, "lower_mark_eV": -4.4, "upper_mark_eV": -1.7}, "Zr 4d": {"electrons_per_atom": 1.8, "centre_eV": -3.45, "lower_mark_eV": -5.5, "upper_mark_eV": -1.6}, "O 2p": {"electrons_per_atom": 4.9, "centre_eV": -2.35, "lower_mark_eV": -4.3, "upper_mark_eV": -0.9}}, "shares_within_0.3_eV_of_the_valence_band_top_percent": {"O 2p": 76, "Pb 6s": 20, "Zr 4d": 1, "Pb 6p": 1, "the rest": 2}, "shares_within_0.3_eV_of_the_conduction_band_bottom_percent": {"Pb 6p": 74, "O 2p": 6, "Zr 4d": 5, "the rest": 15}, "shares_of_the_highest_filled_state_percent": {"O 2p": 76, "Pb 6s": 22, "Pb 6p": 1, "the rest": 1}, "shares_of_the_lowest_empty_state_percent": {"Pb 6p": 76, "Zr 4d": 5, "O 2p": 3, "the rest": 16}}, "structure": {"cell": {"a": 5.857, "b": 8.196, "c": 5.897}, "sites": [["Pb", "4e", 0, 0.25, 0.481], ["Zr", "4a", 0, 0, 0], ["O", "4e", 0, 0.25, 0.9249], ["O", "8g", 0.25, 0.0455, 0.25]], "relaxed_in": "r²SCAN", "starting_structure": "a calculated one from the Open Quantum Materials Database"}, "ground_state": {"method": "r²SCAN", "program": "our DFT code", "energy_above_hull_meV_per_atom": 47, "magnetic_order": "none"}, "notes_on_the_results": {"notes": ["The remaining notes are on the crystal's structure and ground state.", "Another structure of this formula, a measured one (COD 2003071) in space group Pbam, lies 13 meV per atom below the crystal."]}, "run_times": {"this_property": ["Our DFT code, r²SCAN single point with density of states (10 atoms, 6×6×6 k-mesh, 13×13×13 k-mesh for the density of states): 17 s on 16 vCPUs (AMD EPYC)."]}}